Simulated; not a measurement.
{"formula": "Fe2Rh5Ge", "space_group": "Pbam", "property": "orbital make-up of the electronic states", "method": {"name": "r²SCAN, with Löwdin's projections of the states", "program": "our DFT code", "known_error": "In our tests on 61 crystals, our DFT code and VASP agreed within 0.05 eV on a centre and 1 point on a share nine times in ten, but another choice of orbitals often changes a share by 10 to 60% of itself, and typically moves a centre by 0.1 eV, or by 0.3 for an early metal's d and 0.7 for a metal's p."}, "notes": ["Our DFT code projects the states on free atoms' orbitals, made orthogonal by Löwdin's method, and our own script averages over energy, so counts and shares are approximate.", "A shell's centre is the mean energy of the middle 80% of its filled states, over all its element's atoms, and its marks are the means around their 10% and 90% points. Its count includes its share of the bonds, so a formally empty shell has one too.", "Energies are from the Fermi level, and states are counted down to −12 eV, or −17 for Ge 4s and Ge 4p. A shell may have gaps between its marks, so its centre is a mean and needn't be a level. Weight in a distant band can pull a mark far out, and the centre too.", "Densities of states are of both spins, and are converged to about 5%, except beside narrow peaks and in dips. Those at the Fermi level are averaged over about 0.1 eV, so beside a steep edge they take in its tail.", "The rest of the states lies in shells that aren't named, such as most elements' outer s, or in no orbital, as between the atoms. Most metals' empty p shells aren't projected on, so their neighbours' counts and shares take in part of that weight.", "The remaining notes are on the crystal's structure and ground state.", "r²SCAN can give a metal moments that are too large, or that the real one lacks, and can choose the wrong order."], "caution": "The crystal's structure or ground state is in some doubt; see the notes after the results.", "values": {"filled_shells": {"Fe 3d": {"electrons_per_atom": 6.4, "centre_eV": -3.79, "lower_mark_eV": -5.5, "upper_mark_eV": -1.2}, "Rh 4d": {"electrons_per_atom": 8.4, "centre_eV": -2.76, "lower_mark_eV": -5.2, "upper_mark_eV": -0.8}, "Ge 4s": {"electrons_per_atom": 1.3, "centre_eV": -9.91, "lower_mark_eV": -10.8, "upper_mark_eV": -4.1}, "Ge 4p": {"electrons_per_atom": 2.8, "centre_eV": -4.63, "lower_mark_eV": -6.5, "upper_mark_eV": -1.5}}, "states_at_the_fermi_level_per_eV_per_atom": 0.41, "mean_states_per_eV_per_atom_in_ranges_from_the_fermi_level": {"−1.5 to 0 eV": 1.11, "−0.3 to 0 eV": 0.56, "0 to 0.3 eV": 0.37, "0 to 1.5 eV": 0.79}, "shares_at_the_fermi_level_percent": {"Rh 4d": 69, "Fe 3d": 15, "Ge 4p": 4, "Ge 4s": 1, "the rest": 10}, "states_at_the_fermi_level_per_eV_per_atom_of_its_element": {"Fe 3d": 0.25, "Rh 4d": 0.45, "Ge 4s": 0.047, "Ge 4p": 0.14}}, "structure": {"cell": {"a": 5.255, "b": 10.152, "c": 4.081}, "sites": [["Fe", "4g", 0.1571, 0.1375, 0], ["Rh", "2b", 0, 0, 0.5], ["Rh", "4g", 0.1735, 0.3904, 0], ["Rh", "4h", 0.1191, 0.735, 0.5], ["Ge", "2d", 0, 0.5, 0.5]], "relaxed_in": "r²SCAN", "starting_structure": "a calculated one from the Alexandria database"}, "ground_state": {"method": "r²SCAN", "program": "our DFT code", "energy_above_hull_meV_per_atom": 0, "magnetic_order": "ferromagnetic"}, "notes_on_the_results": {"notes": ["Within 1.5 eV of the Fermi level the density of states, per eV and atom and averaged over about 0.1 eV, is highest (1.75) at −0.80 eV. Within 1.5 eV of the Fermi level it is lowest (0.35) at +0.20 eV.", "The remaining notes are on the crystal's structure and ground state.", "The ground state leaves out spin–orbit coupling, which is strong on Rh, and can change or remove the moments, and with them the order and any gap."]}, "run_times": {"this_property": ["Our DFT code, r²SCAN single point with density of states (16 atoms, 252 k-points, 1,456-point k-mesh for the density of states, spin-polarised): 2.2 min on 16 vCPUs (AMD EPYC)."]}}